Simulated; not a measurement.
{"formula": "IBrCl", "space_group": "P1", "property": "relaxed structure and formation energy", "method": {"name": "r²SCAN+rVV10", "program": "dft", "known_error": "On crystals of molecules or chains in our tests, it missed measured formation enthalpies by 0.07 eV per atom and volumes by 3% on average. Its competing phases and elements may have used any of our builds. Put on one zero, their energies agreed within 0.13 meV per atom in nine of ten, but about one magnetic run in fifty ended in another state."}, "notes": ["The values with spin–orbit coupling rest on a further run, with no atom moved. All the others leave it out.", "The hull is built from a list of measured and predicted phases of these elements, in the same method. Most of those were relaxed by a learned potential and then loosely by DFT, which in a few left the potential's cell as it was.", "A label such as I1 counts that element's sites, in the structure's order.", "The formation energy is relative to solid I₂, solid Br₂ and Cl₂ molecules.", "Our list of phases has no other structure of this formula, so none was compared.", "The gap of a halide in r²SCAN+rVV10 is typically 25 to 35% too narrow, by our tests.", "With spin–orbit coupling a gap in r²SCAN+rVV10 is usually too narrow, so it needn't be nearer the real one than the gap without."], "caution": "Some of these results are doubtful; see the notes after them.", "structure": {"cell": {"a": 4.244, "b": 7.109, "c": 7.765, "alpha": 77.76, "beta": 91.34, "gamma": 72.55}, "sites": [["I", "1a", 0, 0, 0], ["I", "1a", 0.148, 0.6915, 0.5378], ["Br", "1a", 0.0715, 0.3097, 0.7759], ["Br", "1a", 0.9341, 0.608, 0.2553], ["Cl", "1a", 0.4046, 0.7485, 0.834], ["Cl", "1a", 0.6584, 0.2021, 0.1801]], "relaxed_in": "r²SCAN+rVV10", "before_relaxation": {"source": "a calculated one from the Open Quantum Materials Database", "space_group": "P1", "cell": {"a": 5.201, "b": 6.932, "c": 7.758, "alpha": 79.77, "beta": 84.97, "gamma": 79.16}, "sites": [["I", "1a", 0, 0, 0], ["I", "1a", 0.1655, 0.6915, 0.544], ["Br", "1a", 0.0699, 0.3291, 0.7797], ["Br", "1a", 0.9778, 0.5856, 0.2816], ["Cl", "1a", 0.376, 0.7942, 0.8117], ["Cl", "1a", 0.6617, 0.1715, 0.1807]]}}, "values": {"formation_energy_eV_per_atom": -0.176, "energy_above_hull_meV_per_atom": 15, "cohesive_energy_eV_per_atom": 1.59, "band_gap_eV": 1.85, "gap_is_direct": false, "least_direct_gap_eV": 1.87, "density_g_per_cm3": 3.7, "volume_Å3_per_atom": 36.24, "magnetic_order": "none", "formation_energy_with_spin_orbit_eV_per_atom": -0.179, "band_gap_with_spin_orbit_eV": 1.67, "least_direct_gap_with_spin_orbit_eV": 1.67, "dimensions_of_bonding": 1, "is_polar": true, "nearest_neighbours_Å": {"I–Cl": 2.41, "I–Br": 2.6}, "neighbours": {"I1": "2 Cl at 2.41 and 2.65 Å and 1 Br at 2.60 Å", "I2": "2 Br at 2.60 and 3.05 Å and 1 Cl at 2.68 Å", "Br1": "2 I at 2.60 and 3.05 Å (175° apart)", "Br2": "1 I at 2.60 Å", "Cl1": "2 I at 2.65 and 2.68 Å (117° apart)", "Cl2": "1 I at 2.41 Å"}, "lowest_mixture_of_other_formulas": [{"formula": "ICl3", "space_group": "P-1", "share_of_atoms": 0.444, "formation_energy_eV_per_atom": -0.355, "structure_is_from": "the Materials Project"}, {"formula": "IBr", "space_group": "Cmcm", "share_of_atoms": 0.333, "formation_energy_eV_per_atom": -0.07, "structure_is_from": "the Materials Project"}, {"formula": "IBr3", "space_group": "P-1", "share_of_atoms": 0.222, "formation_energy_eV_per_atom": -0.043, "structure_is_by_analogy": true}], "energy_above_that_mixture_meV_per_atom": 15}, "notes_on_the_results": {"notes": ["DFT reaches this structure both by itself and after a learned potential has taken the relaxation's first steps. No distortion of lower symmetry was looked for, except any that an order of spins or orbitals brings, so the crystal may be unstable against one.", "The crystal's relaxation moved far from the starting structure.", "Through its 1 Br and 2 Cl, I1 shares corners with 2 I (I–Cl/Br–I 117 to 175°). Through its 2 Br and 1 Cl, I2 shares corners with 2 I (I–Cl/Br–I 117 to 175°).", "The strongest bonds, judged by their lengths, form chains, and the shortest contact between those is I–Br at 3.15 Å.", "No moments survive from a start with parallel spins.", "The band gap is indirect, from the zone-boundary point k = (0.5, 0.5, 0.5) to the zone-boundary point k = (0.5, 0, 0). The least direct gap lies at the zone-boundary point k = (0.5, 0.5, 0.5). Here k is in the reciprocal axes of the conventional cell."]}, "run_times": {"relaxation_and_ground_state": ["The learned potential PET-MAD, first guess at the structure, which DFT may not use (6 atoms): 8 s on 4 vCPUs (AMD EPYC).", "r²SCAN+rVV10 single point, 3 runs (6 atoms): from 10 s (36 k-points) to 22 s (45 k-points, spin-polarised) on 4 vCPUs (Intel Xeon), summing to 44 s.", "r²SCAN+rVV10 relaxation, 3 runs (6 atoms): from 4 s (48 k-points, 2 steps) to 29 s (45 k-points, 17 steps) on 16 vCPUs (Intel Xeon), summing to 49 s.", "r²SCAN+rVV10 relaxation, 2 runs (6 atoms): 16 s (36 k-points, 2 steps) and 43 s (24 k-points, 13 steps) on 4 vCPUs (Intel Xeon).", "r²SCAN+rVV10 single point with band energies (6 atoms, 48 k-points, bands at 179 k-points): 13 s on 16 vCPUs (Intel Xeon).", "r²SCAN+rVV10 single point with band energies, 2 runs (6 atoms, 48 k-points): 15 s (bands at 15 k-points) and 17 s (bands at 45 k-points) on 4 vCPUs (Intel Xeon).", "r²SCAN+rVV10+SOC single point with band energies, 2 runs (6 atoms, 36 k-points): 11 s (with a search for the band edges over many further k-points) and 13 s (bands at 15 k-points) on 16 vCPUs (Intel Xeon).", "Together these used 32 vCPU-minutes."]}}